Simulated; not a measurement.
{"formula": "Pb7O4(BO3)Br3", "space_group": "C2/c", "property": "the gap in a hybrid made for molecules, with unscreened exchange at long range", "method": {"name": "a long-range corrected hybrid, starting from the crystal as relaxed in r²SCAN", "program": "dft", "settings": {"hybrid": "CAM-B3LYP"}, "run_in": "CAM-B3LYP", "as_run": ["The DFT code calculated the crystal as relaxed in r²SCAN, with no atom moved, in CAM-B3LYP, which has 19% exact exchange at short range and 65% at long range, with parameters fitted to molecules."], "in_general": "CAM-B3LYP (Yanai et al., 2004) and LC-ωPBE (Vydrov and Scuseria, 2006) lack a crystal's screening. Spin–orbit coupling and zero-point motion are left out. Allowing for those, in our tests CAM-B3LYP's gaps were 1 to 3 eV too wide in semiconductors and main-group oxides, and LC-ωPBE's 4 to 5, reaching 5 and 7 with partly filled d shells. CAM-B3LYP was within about 1 eV in alkali halides and alkaline-earth fluorides. The DFT code gives the levels and the moments. Our own scripts find the band edges, taking levels between the k-mesh's points from a like hybrid of shorter range.", "caveats": ["Spin–orbit coupling, which is left out, may narrow this gap. In our tests on 186 insulators with lead, pooled over methods from PBE and r²SCAN to hybrids and G₀W₀, it took 0.3 eV off the gap in the median, and up to 1.4."]}, "notes": ["The DFT code calculated the crystal as relaxed in r²SCAN, with no atom moved, in CAM-B3LYP, which has 19% exact exchange at short range and 65% at long range, with parameters fitted to molecules."], "structure": {"cell": {"a": 16.476, "b": 8.943, "c": 21.545, "beta": 98.27}, "sites": [["Pb", "8f", 0.0316, 0.1526, 0.9477], ["Pb", "8f", 0.0387, 0.2394, 0.1138], ["Pb", "8f", 0.1109, 0.461, 0.5147], ["Pb", "8f", 0.115, 0.368, 0.6816], ["Pb", "8f", 0.1424, 0.2312, 0.283], ["Pb", "8f", 0.1885, 0.0654, 0.5773], ["Pb", "8f", 0.2315, 0.1677, 0.8543], ["B", "8f", 0.2173, 0.0039, 0.7143], ["O", "8f", 0.0155, 0.3468, 0.0187], ["O", "8f", 0.065, 0.0445, 0.0496], ["O", "8f", 0.1019, 0.2614, 0.5884], ["O", "8f", 0.1424, 0.4222, 0.1234], ["O", "8f", 0.1901, 0.1066, 0.1717], ["O", "8f", 0.2289, 0.031, 0.2776], ["O", "8f", 0.2317, 0.1463, 0.6945], ["Br", "4c", 0.25, 0.25, 0], ["Br", "4e", 0, 0.9641, 0.25], ["Br", "8f", 0.0737, 0.4627, 0.8491], ["Br", "8f", 0.1694, 0.1397, 0.4152]], "relaxed_in": "r²SCAN", "starting_structure": "a measured one from the Crystallography Open Database"}, "values": {"band_gap_by_CAM-B3LYP_in_eV": 5.56}, "notes_on_the_results": {"notes": ["Band gap (CAM-B3LYP): 5.56 eV, indirect, from a point near k = (0.13, 0.4, 0) to Γ. At their nearest, the two edges' k-points lie 0.29 Å⁻¹ apart. The least direct gap is 5.61 eV, at Γ. Spin–orbit coupling, which is left out, may narrow this gap. In our tests on 186 insulators with lead, pooled over methods from PBE and r²SCAN to hybrids and G₀W₀, it took 0.3 eV off the gap in the median, and up to 1.4. r²SCAN's own gap is 2.31 eV, and its least direct gap is 2.35 eV. Here k is in the reciprocal axes of the conventional cell."]}, "run_times": {"this_calculation": ["CAM-B3LYP single point (72 atoms, 4 k-points): 7.7 min on 32 vCPUs (AMD EPYC).", "The DFT code, double-range-separated hybrid single point with band energies (72 atoms, 4 k-points, bands at 1 k-point): 16 min on 32 vCPUs (AMD EPYC).", "Together these used 12 vCPU-hours."]}}